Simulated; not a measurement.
{"formula": "Zn2Te3O8", "space_group": "C2/c", "property": "point defect", "of": {"defect": "Al on Zn's site"}, "method": {"name": "r²SCAN supercell at one k-point, searched from several starting structures in PBEsol, corrected for its size, and set against HSE06's band edges", "program": "VASP 6.6.1, with our DFT code for the band edges and the permittivity, and pydefect 0.10.1 for the correction", "known_error": "Twenty donors' levels were 0.15 eV from measured ones on average, but the seven deeper than 0.1 eV were 0.4 off and the worst 1.4; formation energies were 0.5 eV off for Schottky and Frenkel pairs, nearly all in halides, and a like calculation of neutral oxygen vacancies was 0.8 eV off."}, "notes": ["Charges from +1 to −1 were calculated, in a supercell of 78 atoms whose images lie 10.0 Å apart. There, at one mean-value k-point, away from Γ, VASP relaxed eleven defect structures with PBEsol, and then, with r²SCAN, the best at each charge that the defect held. A relaxation stops, often at its first step in the second functional, once it is predicted to gain under 4 meV more in the first or 8 meV in the second, and that gain is counted. One that runs out of steps may have up to 50 meV left. The size correction (after Kumagai and Oba) uses a static permittivity of 10 to 29 by axis.", "The remaining notes are on the crystal's structure and ground state.", "The gap in r²SCAN is typically 20 to 30% too narrow, by our tests."], "caution": "Some of these results are doubtful; see the notes after them.", "structure": {"cell": {"a": 12.696, "b": 5.192, "c": 11.833, "beta": 99.71}, "sites": [["Zn", "8f", 0.2275, 0.2197, 0.3427], ["Te", "4e", 0, 0.8664, 0.25], ["Te", "8f", 0.1368, 0.2035, 0.0534], ["O", "8f", 0.0815, 0.0908, 0.3545], ["O", "8f", 0.1133, 0.1037, 0.6411], ["O", "8f", 0.1971, 0.388, 0.1863], ["O", "8f", 0.2355, 0.5179, 0.4624]], "relaxed_in": "r²SCAN", "starting_structure": "a measured one from the Crystallography Open Database"}, "values": {"host_band_gap_eV": 4.75, "stable_charges": [1], "further_charges_may_be_stable": true, "transition_levels": [], "formation_energy_with_fermi_level_at_valence_band_top_eV": {"+1": -1.99}, "formation_energy_with_fermi_level_in_mid_gap_eV": 0.38, "growth_for_these_energies": {"favours_the_defect": "most", "chemical_potentials_from_elements_at_0_K_eV": {"Al": -5.98, "Zn": -1.97}, "in_equilibrium_with": ["elemental Te", "solid TeO₂ from the Materials Project", "solid ZnAl₂O₄ from the Materials Project"]}}, "ground_state": {"method": "r²SCAN", "program": "our DFT code", "energy_above_hull_meV_per_atom": 0, "magnetic_order": "none"}, "notes_on_the_results": {"notes": ["Aligned by the mean electrostatic potential, HSE06's valence-band top lies 0.59 eV below r²SCAN's, and its conduction-band bottom 0.30 eV above r²SCAN's, whose gap is 3.87 eV with the supercell's settings. These values leave out spin–orbit coupling, which narrows the ground state's gap by 0.03 eV. Unless it is said below, a deep level stays put while those edges move, so its depth changes by that edge's shift.", "At a charge of +1, it has 5 O at 1.86 to 1.98 Å, where Zn had 5 O at 2.00 to 2.20 Å. At a charge of −1, it has 6 O at 1.86 to 2.03 Å, where Zn had 5 O at 2.00 to 2.20 Å, and one Te atom has moved 0.9 Å away from the defect's site.", "The following capture's numbers are only for information, and aren't settled, since the energy of one of its two charges isn't. At a charge of −1 the defect can capture a hole from the valence-band top, which frees 3.11 eV. The atoms then move, by 6.0 amu^½ Å in mass-weighted distance, and give 0.85 eV to phonons, so the emission peaks at 2.26 eV. Of that relaxation, 0.23 eV is the correction for the cell's size, mostly for the ions' polarisation beyond it. The motion and its forces are only those within the cell. By the forces that set off that motion, the phonons' mean energy is 50 meV, and so the Huang–Rhys factor is 17. That makes the band 0.48 eV wide at half its height in the cold, and 0.56 eV at 300 K. The two states' parabolas cross 1.5 eV up, which is the classical barrier to capture without light. Any error in HSE06's gap passes into these energies. This capture is at the level (0/−1), 3.11 eV above the valence-band top and 1.64 eV below the conduction-band bottom. That isn't among the levels above, since the state at a charge of 0 misses being stable by 0.28 eV where it comes nearest. In that state, with one unpaired electron and 60% of the atoms' spin on one Te, it has 6 O at 1.87 to 2.03 Å, where Zn had 5 O at 2.00 to 2.20 Å.", "At a charge of −1, but for the move of the conduction-band bottom to HSE06's, electrons are bound hardly more deeply than in the perfect crystal, if at all, and may lie on the host. So that charge isn't counted. Whether a charge more negative than +1 is stable isn't known, since that turns on an energy that this method can't give.", "These numbers aren't settled, and are only for information. With the Fermi level at the valence-band top, the formation energy came out at 1.67 eV at a charge of 0 and 4.78 eV at −1. Counted from the valence-band top, the runs put the level (+1/−1) at 3.38 eV.", "O₂ is taken as no richer than at 1000 K and 1 bar, and all else is at 0 K. With the Fermi level less than 1.99 eV above the valence-band top its energy is below zero, so it would form until it had pushed the Fermi level back.", "Only the nearest neighbours are listed, so longer bonds may be left out. HSE06 often makes so wide a gap too narrow, by a few tenths of an eV or, in the widest, by over 2 eV, so levels may lie further from one edge or both than is given, and one just inside the true gap may be missed. The edges' error also passes into the formation energies of charged states, and of those with a shallow or localised carrier."]}, "run_times": {"this_property": ["Our DFT code, r²SCAN single point (26 atoms, 24 k-points): 10 s on 4 vCPUs (AMD EPYC 9R45).", "Our DFT code, HSE06 single point with band energies (26 atoms, 16 k-points, bands at 4 k-points): 2.2 min on 16 vCPUs (AMD EPYC).", "Our DFT code, r²SCAN single point with band energies (26 atoms, 60 k-points, bands at 4 k-points): 21 s on 4 vCPUs (Intel Xeon 6975P-C).", "Our DFT code, r²SCAN DFPT Γ-point phonons, permittivity and Born charges with their ground state (26 atoms, 24 k-points, further k-points of its own for the field's response): 78 s on 16 vCPUs (Intel Xeon).", "pydefect, finite-size charge corrections, 11 runs: 2 to 4 s each on 4 vCPUs (AMD EPYC), summing to 32 s.", "Its runs, timed or not, include those on the perfect crystal, and any on an element, but not those behind its hull of competing phases."]}}